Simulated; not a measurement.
{"formula": "U3Ir3Sb4", "space_group": "I-43d", "property": "Mössbauer parameters", "of": {"nucleus": "193Ir"}, "method": {"name": "r²SCAN", "program": "our DFT code", "known_error": "In our tests its isomer shifts missed 7 measured ones by 0.12 mm/s on average, of a range of 2.5, but none was in an alloy."}, "notes": ["The parameters are for atoms at rest. They are calculated with harder PAW data than usual. Velocities are for the γ ray of 73 keV. The splitting has the sign of eQVzz, for the ground level's tabulated quadrupole moment Q of +751 mb (Stone, IAEA, INDC(NDS)-0833, 2021).", "The hyperfine field rests on the calculated magnetic order, leaves out its orbital and dipolar parts, which can be as large, and isn't given as a value. It has hardly been tested at this nucleus, and may be several times off.", "The isomer shift is against Ir metal, from the density at the nucleus by a straight line that is fitted to the measured shifts of 7 sites. So few sites make the known error itself unsure, and five of them are complex ions, which we calculated in salts of our own choice. We have compared this nucleus's splitting with measurement in only one oxide, where they agreed.", "Spin–orbit coupling is left out, which can move the gradients at and beside U, Ir and Sb. In our tests it moved some heavy elements' by next to nothing, and Bi's in Bi₂Se₃ by over half.", "The gradients are those of the magnetic state, whose order, uneven filling of the orbitals or slight distortion can give a site a gradient or an asymmetry that the structure's symmetry forbids.", "In our repeats, our DFT code's and VASP's largest splittings of this nucleus differed by over a quarter in 8 of 34 crystals.", "A range runs over a site's atoms, which the magnetic state makes differ.", "The remaining notes are on the crystal's structure and ground state.", "A partly filled 5f shell has several states in r²SCAN, and a calculation can end in one that is up to 0.1 eV per atom above the lowest, with another gap and another ranking of the magnetic orders. In our tests, r²SCAN's volumes for metals with moments on uranium ran from 4% too small to 7% too large.", "DFT can miss strong correlation in the 5f bands of uranium, so the real states at the Fermi level may be quite different.", "r²SCAN can give a metal moments that are too large, or that the real one lacks, and can choose the wrong order."], "caution": "The crystal's structure or ground state is in some doubt; see the notes after the results.", "structure": {"cell": {"a": 9.683}, "sites": [["U", "12a", 0.375, 0, 0.25], ["Ir", "12b", 0.875, 0, 0.25], ["Sb", "16c", 0.0835, 0.0835, 0.0835]], "relaxed_in": "r²SCAN", "starting_structure": "a calculated one from the Materials Project"}, "values": {"sites": {"Ir": {"isomer_shift_mm_per_s": {"from": 0.48, "to": 0.62}, "contact_hyperfine_field_T": null}}}, "ground_state": {"method": "r²SCAN", "program": "our DFT code", "energy_above_hull_meV_per_atom": 0, "magnetic_order": "ferrimagnetic", "kind_of_order_is_decided_in_this_method": false}, "notes_on_the_results": {"notes": ["At Ir the calculation gives a contact hyperfine field of −0.7 to +0.6 T, counted as positive along the crystal's net spin moment.", "By Löwdin's projections, Ir's d orbitals hold 8.04 electrons, and dxy + dx²−y² − (dxz + dyz)/2 − dz² is −0.01, with z along the axis of Vzz. These counts move charge from anions to cations, so they compare only between sites with like neighbours, and to about 0.03 electron. A positive imbalance makes Vzz more positive, but uneven p orbitals, which aren't counted, often outweigh it.", "The remaining notes are on the crystal's structure and ground state.", "The ground state's moments on uranium are the spins alone, without the orbital moments that spin–orbit coupling brings. The real moments on uranium, and their order, may be quite different, and in many such metals they vanish.", "The magnetic order is undecided, since the lowest states are too close to rank with confidence.", "A distortion to a lower symmetry strains the crystal by up to 0.4% and shifts atoms by up to 0.04 Å, which is averaged out in the structure that is given.", "Spin–orbit coupling takes the ground state's density of states at the Fermi level from 0.85 to 0.62 per eV per atom. So large a change may come from a sharp peak, and is then unreliable."]}, "run_times": {"this_property": ["Our DFT code, r²SCAN single point with electric field gradients (20 atoms, 500 k-points, spin-polarised, 800 eV cutoff): 30 min on 32 vCPUs (AMD EPYC).", "Our DFT code, r²SCAN single point with electric field gradients (20 atoms, 192 k-points, spin-polarised, 800 eV cutoff): 22 min on 16 vCPUs (AMD EPYC).", "Our DFT code, r²SCAN single point (20 atoms, 6×6×6 k-mesh, spin-polarised): 7.8 min on 16 vCPUs (AMD EPYC).", "Together these used 24 vCPU-hours."]}}